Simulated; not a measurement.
{"formula": "Co3Ni2Ir2", "space_group": "C2/m", "property": "plasma frequency and Fermi velocity", "method": {"name": "r²SCAN", "program": "The DFT code and BoltzTraP2 26.3.1", "known_error": "In our tests on 28 metals, its plasma frequencies missed the measured ones by 13% in the median and were mostly too high, most of all in the magnets Fe and FeSn, at 1.7 and 2.6 times the measured."}, "notes": ["BoltzTraP2 interpolated the bands from 1796 irreducible k-points. The sums over the Fermi surface are at 300 K, without spin–orbit coupling. The plasma frequency is Drude's, unscreened. All electrons are taken to have one mean free path λ, which isn't calculated. Correlations that make electrons heavier are left out.", "These are the figures of the magnetic order that is given, and can change much with that order.", "The remaining notes are on the crystal's structure and ground state.", "r²SCAN puts the magnetic metals Cr, Fe and Co too low in energy beside many of their compounds, so one that has been made can seem unstable, most of all where that element is among its competing phases.", "r²SCAN can give a metal moments that are too large, or that the real one lacks, and can choose the wrong order."], "values": {"plasma_frequency_eV": 4.94, "rms_fermi_velocity_1e5_m_per_s": 3.52, "resistivity_times_mean_free_path_1e-16_ohm_m2": 8.56, "lowest_plasma_frequency_eV": 3.93, "highest_plasma_frequency_eV": 5.95, "resistivity_times_mean_free_path_along_best_axis_1e-16_ohm_m2": 5.91, "resistivity_times_mean_free_path_along_worst_axis_1e-16_ohm_m2": 12.0, "spin_polarisation_of_current_percent": 21}, "structure": {"cell": {"a": 10.922, "b": 2.614, "c": 6.254, "beta": 110.6}, "sites": [["Co", "2a", 0, 0, 0], ["Co", "4i", 0.2889, 0, 0.871], ["Ni", "4i", 0.4229, 0, 0.2771], ["Ir", "4i", 0.1397, 0, 0.4208]], "relaxed_in": "r²SCAN", "starting_structure": "a calculated one from the Alexandria database"}, "ground_state": {"method": "r²SCAN", "program": "dft", "energy_above_hull_meV_per_atom": 62, "magnetic_order": "ferromagnetic"}, "notes_on_the_results": {"notes": ["The plasma frequency is 5.95 eV along b, 4.73 at 14° from c and 3.93 at 14° from the normal to the bc plane, with a root mean square of 4.94.", "The resistivity times λ is 5.91 × 10⁻¹⁶ Ω m² along b, 10.2 at 2° from c and 12.0 at 2° from the normal to the bc plane, with a harmonic mean of 8.56.", "The mean plasma frequency is 3.84 eV for the majority spin and 3.11 eV for the minority spin, which add in squares. In these sums the two spins have 0.19 and 0.71 states per eV and atom, with root-mean-square velocities of 5.94 and 2.50 × 10⁵ m/s. With one relaxation time, the current's spin polarisation is 21%, in favour of the majority spin."]}, "run_times": {"this_property": ["r²SCAN single point with band energies, 9 runs (7 atoms, 1,152 k-points, spin-polarised): from 18 s (bands at 239 k-points) to 57 s (bands at 449 k-points) on 16 vCPUs, summing to 5.0 min.", "BoltzTraP2, band interpolation and Boltzmann transport, 3 runs (7 atoms, 17 bands): from 17 s (239 irreducible k-points) to 35 s (1,796 irreducible k-points) on 4 vCPUs (AMD EPYC), summing to 78 s.", "Together these used 86 vCPU-minutes."]}}